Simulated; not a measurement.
{"formula": "Rb2NaInO3", "space_group": "Cmme", "property": "spin–orbit splittings at the band edges", "method": {"name": "r²SCAN with spin–orbit coupling", "program": "dft", "known_error": "In our tests on 11 semiconductors with no atom heavier than tellurium, r²SCAN's split-off energies were typically 5% under the measured ones (in Carrier and Wei, arXiv:cond-mat/0403409), while its gaps are usually too narrow, and its spin splittings have had only one test against measurement (Sakano et al., arXiv:1205.3005)."}, "notes": ["The bands, and so the gap, were made self-consistent with spin–orbit coupling, with no atom moved.", "The crystal has an inversion, which with time reversal keeps every level twofold, so no band's spins are split.", "The remaining notes are on the crystal's structure and ground state.", "The gap of an oxide of Zn, Cd, In or tetravalent Sn in r²SCAN is often half the real one."], "structure": {"cell": {"a": 6.645, "b": 11.575, "c": 7.056}, "sites": [["Rb", "4a", 0.25, 0, 0], ["Rb", "4g", 0, 0.25, 0.3381], ["Na", "4b", 0.25, 0, 0.5], ["In", "4g", 0, 0.25, 0.8213], ["O", "4e", 0.25, 0.25, 0], ["O", "8m", 0, 0.098, 0.6756]], "relaxed_in": "r²SCAN", "starting_structure": "a calculated one, made by putting other elements into a structure from the Materials Project or the Crystallography Open Database and relaxing it with the learned potential PET-OMat"}, "values": {"r²SCAN_gap_without_the_coupling_eV": 2.35, "r²SCAN_gap_with_the_coupling_eV": 2.35, "valence_top_at": "Γ", "conduction_bottom_at": "Γ", "valence_spin_splitting_meV": 0, "valence_spin_splitting_coefficient_α_eV_Å": 0, "conduction_spin_splitting_meV": 0, "conduction_spin_splitting_coefficient_α_eV_Å": 0}, "ground_state": {"method": "r²SCAN", "program": "dft", "energy_above_hull_meV_per_atom": 26, "magnetic_order": "none"}, "notes_on_the_results": {"notes": ["Without the coupling, neither edge is a threefold level that lies clear of the other bands, so no split-off energy is given."]}, "run_times": {"this_property": ["r²SCAN+SOC single point with band energies (14 atoms, 36 k-points, with a search for the band edges over many further k-points): 18 s on 16 vCPUs (Intel Xeon)."]}}